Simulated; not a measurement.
{"molecule": "NbF5(CO)", "what": "The cross section and rate for the ionisation of carbonylpentafluoroniobium by electrons, with its polarisability, in the gas", "formula": "CF5NbO", "ligands": {"CO": "carbonyl"}, "about": "Each species is calculated as one molecule in vacuum, in its lowest form found. Molecules are chosen to fill series, and some have never been made.", "series": ["The ions of NbF5L (L neutral), in the gas"], "method": {"structure": "The lowest form found of the neutral, a singlet, from starts that the learned potential OrbMol-v2 proposed. It was relaxed in ωB97X-D3(BJ), in PySCF.", "cross_section": "The binary-encounter-Bethe (BEB) model of Kim and Rudd (Phys. Rev. A 50, 3954), a formula with no fitted constant, on the binding and kinetic energies of Hartree–Fock orbitals from PySCF 2.15.1. Those are in def2-TZVP. The level with the largest share (100%) of the orbital that ωB97X-D3(BJ)'s ion lacks is moved to ωB97M-V's vertical ionisation energy, as is any that lies above that, and the others keep Hartree–Fock's energies, which are often too deep. The rates depend strongly on those levels, so they're rougher than the peak. It's the total over all the ions that a collision gives, but leaves out excitation followed by autoionisation. Orbitals of like energies are listed together. Atoms beyond Ne have that basis uncontracted, and SBKJC core potentials, after Huo and Kim (Chem. Phys. Lett. 319, 576). Ionisation from those cores is left out.", "on_G₀W₀'s_levels": "The same sum, on ωB97X-D3(BJ)'s orbitals in that basis, with their binding energies from PySCF's G₀W₀ (density-fitted, by analytic continuation), and with no level moved. Each estimates a band of the photoelectron spectrum, without spin–orbit coupling, though beyond about 20 eV a real band often breaks up into satellites. Levels that DFT puts deeper than 40 eV only keep DFT's energies, and are marked so. A level's make-up is Löwdin's, in the free atoms' orbitals.", "dipole_and_polarisability": "ωB97M-V without its VV10 term, in PySCF, with all electrons in x2c-TZVPPall and diffuse functions. The polarisability is the electronic part alone, from the dipole in small static fields."}, "checks_against_measurements": ["On 1 measured peak cross section of a transition metal's compound, BEB on Hartree–Fock's levels is off by 0.30 Å² (2.0%), but that is too few to judge. BEB on G₀W₀'s levels is off by 9.7%.", "The rates, and the cross sections away from the peak, aren't checked.", "On 23 measured first photoelectron bands of transition metals' compounds (mostly closed shells), G₀W₀ is off by a mean of 0.25 eV (2.6%) and at most 0.7 eV, which passes the limit of 5% that was set beforehand. Their deeper levels aren't checked.", "On 16 measured polarisabilities (of hydrides, halides, three metallocenes and OsO4), ωB97M-V is off by a mean of 0.31 Å³ (3.6%), which passes the limit of 6% that was set beforehand, as do its trends. It had no case like this one, so this counts as unchecked."], "doubts": ["Some of these results are doubtful; see the notes after them."], "vertical_ionisation_energy_eV": {"ωB97M-V": 14.37, "PBE0-D3(BJ)": 13.83, "r²SCAN-D4": 13.24, "B2GP-PLYP-D3(BJ)": 14.71}, "Hartree–Fock_orbitals_[binding_eV,kinetic_eV,electrons]": [[17.0, 67.0, 2], [17.2, 90.1, 2, "moved to the ionisation energy"], [17.9, 85.9, 10], [18.5, 81.6, 4], [19.0, 72.3, 2], [19.1, 56.9, 4], [19.9, 74.5, 6], [20.1, 70.9, 2], [20.8, 75.9, 4], [23.6, 71.4, 2], [42.0, 106.8, 4], [43.2, 79.3, 2], [43.4, 104.7, 6], [52.8, 48.6, 6], [81.8, 31.4, 2], [311.1, 436.2, 2], [564.1, 794.4, 2], [716.2, 1013.4, 10]], "BEB_cross_section_Å²": {"15 eV": 0.0174, "20 eV": 0.527, "30 eV": 3.58, "50 eV": 7.17, "70 eV": 8.89, "100 eV": 9.84, "200 eV": 9.34, "500 eV": 6.31, "1000 eV": 4.05}, "its_peak": {"eV": 123, "Å²": 9.98}, "BEB_rate_coefficient_for_Maxwellian_electrons_m³_per_s": {"kT = 2 eV": {"value": 9.5e-18, "with_the_methods'_highest_and_lowest_ionisation_energies": [8.8e-18, 1.3e-17]}, "kT = 3 eV": {"value": 2.2e-16, "with_the_methods'_highest_and_lowest_ionisation_energies": [2.1e-16, 2.6e-16]}, "kT = 5 eV": {"value": 3.4e-15, "with_the_methods'_highest_and_lowest_ionisation_energies": [3.3e-15, 3.6e-15]}, "kT = 10 eV": {"value": 3.3e-14, "with_the_methods'_highest_and_lowest_ionisation_energies": [3.3e-14, 3.4e-14]}}, "on_G₀W₀'s_levels": {"G₀W₀_levels_[binding_eV,kinetic_eV,electrons,make-up]": [[14.5, 92.8, 2, "100% F 2p"], [14.9, 75.5, 2, "66% F 2p"], [15.2, 87.9, 10, "98% F 2p"], [15.8, 84.5, 4, "96% F 2p"], [16.5, 77.7, 2, "79% F 2p"], [17.2, 71.5, 8, "72% F 2p"], [17.9, 79.1, 2, "78% F 2p"], [18.1, 68.8, 2, "56% F 2p"], [18.4, 56.4, 4, "62% O 2p, 25% C 2p"], [21.2, 71.7, 2, "58% O 2p, 21% O 2s"], [35.8, 109.7, 4, "92% F 2s"], [37.1, 106.4, 6, "86% F 2s"], [37.3, 80.5, 2, "57% O 2s"], [46.4, 46.7, 6, "91% Nb 4p", "DFT's"], [71.3, 31.3, 2, "97% Nb 4s", "DFT's"], [284.5, 435.3, 2, "99% C 1s", "DFT's"], [527.4, 793.7, 2, "100% O 1s", "DFT's"], [674.3, 1012.9, 10, "100% F 1s", "DFT's"]], "BEB_cross_section_Å²": {"15 eV": 0.017, "20 eV": 1.61, "30 eV": 5.39, "50 eV": 9.5, "70 eV": 11.3, "100 eV": 12.2, "200 eV": 11.3, "500 eV": 7.46, "1000 eV": 4.76}, "its_peak": {"eV": 114, "Å²": 12.3}, "BEB_rate_coefficient_for_Maxwellian_electrons_m³_per_s": {"kT = 2 eV": 2.8e-17, "kT = 3 eV": 5.1e-16, "kT = 5 eV": 6.2e-15, "kT = 10 eV": 5e-14}, "agreement": "Its first level, at 14.50 eV, is 1% above ωB97M-V's vertical ionisation energy. Its peak is 23% above that on Hartree–Fock's levels, and its rate at kT = 3 eV is 132% above theirs."}, "in_ωB97M-V": {"dipole_moment_D": 1.69, "mean_polarisability_Å³": 8.03}, "atoms_in_ωB97X-D3(BJ)_Å": "Nb 0.000 0.000 0.000; F -1.366 -1.078 -0.676; F 1.077 -0.629 -1.389; F 1.119 1.491 0.092; F -1.325 1.046 0.796; F 0.591 -0.994 1.413; C -0.815 1.381 -1.978; O -1.163 1.981 -2.854", "notes_on_the_results": {"doubts": ["ωB97M-V probably spreads the hole over the fluorines too widely. For 112 smaller fluorides where r²SCAN is similarly low, its vertical ionisation energy was a median 0.31 eV (2%) below CCSD(T)'s, and mostly 0.1 to 0.5 eV.", "In B2GP-PLYP-D3(BJ), NbF5(CO)⁺ at the neutral's structure slid away from the electronic state that it started in."]}, "run_times": ["ωB97X-D3(BJ) relaxations of a neutral species, with its vibrations, and its single points in four functionals and with spin–orbit coupling, and its ions at that structure, its Hartree–Fock orbitals and its dipole in small fields, in PySCF (8 atoms): 1,182 s on 8 vCPUs (AMD EPYC).", "ωB97X-D3(BJ) single points of a neutral and its cation, with the neutral's Hartree–Fock orbitals and G0W0 levels, in PySCF (8 atoms): 93 s on 8 vCPUs (Intel Xeon)."]}